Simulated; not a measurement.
{"formula": "Rb2ZnF6", "space_group": "Fm-3m", "property": "magnetic ordering temperature, exchange couplings and magnons", "method": {"name": "r²SCAN linear response, with a classical Monte Carlo", "program": "The DFT code and UppASD 6.0.2", "known_error": "Our tests had too few crystals with such spins to give its error."}, "notes": ["The spins are turned slightly, with all the electrons free to relax, and the energy is mapped on E = −Σ J e·e over pairs of unit vectors, so a positive J favours parallel spins.", "The response is on a k-mesh of 108 points, with 192 empty bands and a smearing of 0.05 eV.", "The Curie–Weiss temperature is much rougher than an ordering temperature, and can have the wrong sign where couplings compete.", "The remaining notes are on the crystal's structure and ground state.", "r²SCAN can choose the wrong magnetic order, or give one to a crystal that really has none."], "caution": "Some of these results are doubtful; see the notes after them.", "structure": {"cell": {"a": 8.472}, "sites": [["Rb", "8c", 0.25, 0.25, 0.25], ["Zn", "4a", 0, 0, 0], ["F", "24e", 0.221, 0, 0]], "relaxed_in": "r²SCAN", "starting_structure": "a calculated one from the Alexandria database"}, "values": {"neel_temperature_K": null}, "ground_state": {"method": "r²SCAN", "program": "dft", "energy_above_hull_meV_per_atom": 10, "magnetic_order": "antiferromagnetic"}, "notes_on_the_results": {"notes": ["None of the figures below is given as a value, since its spins lie on molecules or small clusters, whose atoms turn together, and the model takes each atom for a spin of its own.", "In this calculation it is an insulator. Its spins are Zn 0.48 and F 0.25 μB, as the DFT code shares out the whole cell's spin among its atoms, which gives them much of what they induce around them.", "The chief couplings in meV, each with the first atom's number of such neighbours and how their spins lie: Zn–F +118.5 (6 at 1.87 Å, parallel); F–F +0.9 (4 at 2.65 Å, parallel), +0.6 (4 at 3.34 Å, 67% opposed), +32.5 (1 at 3.75 Å, parallel).", "All of one atom's couplings add up to: Zn +714, F +155 meV. In such a sum each counts as positive where it favours this order. The model fades them out between 7 and 14 Å, and each sum is of the faded ones, though the chief couplings are given whole. In the model, parallel spins lie 0.33 meV per spin above this order, with the structure held.", "In the model this order is stable against every small turn, so no spiral, canting or other order lies lower.", "In a classical Monte Carlo (UppASD) it is disordered even at a twenty-fifth of the 1200 K of mean field, so no ordering temperature or magnons are given. Its couplings of over a twentieth of the strongest join the spins only into small groups. The Curie–Weiss temperature is +1170 K for these classical spins.", "With the same couplings, quantum spins that all had one S would have mean-field and Curie–Weiss temperatures (S + 1)/S times as large as these classical ones. But the model's moments differ in size, and if the real spins do too, no such factor holds.", "The remaining notes are on the crystal's structure and ground state.", "At its size, the gap in r²SCAN is typically 20 to 40% too narrow, by our tests, and can be under half the real one."]}, "run_times": {"this_property": ["r²SCAN single point (18 atoms, 64 k-points, spin-polarised, light settings): 14 s on 4 vCPUs (Intel Xeon).", "r²SCAN single point with exchange couplings (18 atoms, 108 k-points, spin-polarised): 11 min on 16 vCPUs (Intel Xeon).", "UppASD, classical Heisenberg Monte Carlo temperature scan with the model's ground state and spin waves (14 spins and 3,750 couplings per cell, supercells of some thousands of spins): 12 s on 16 vCPUs (AMD EPYC).", "Together these used 3.0 vCPU-hours."]}}